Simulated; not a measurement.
{"formula": "La3CuGa10", "space_group": "Pmmm", "property": "optical response and colour of a metal", "method": {"name": "r²SCAN", "program": "dft", "known_error": "In our tests on 21 metals, its reflectance near 633 nm missed the measured one by 4 percentage points in the median, but by 19 to 28 in copper, TiN and AuAl₂, and in an earlier test by 38 in VN."}, "notes": ["The spectrum is that of independent particles, without local fields or spin–orbit coupling. The free electrons' damping isn't calculated, but taken as 0.1 eV. The transitions between bands are smeared by 0.1 eV, and their lifetimes, which would smooth peaks and dips, are left out.", "A reflectance is a flat surface's at normal incidence, and the colour is that of its mirror reflection in daylight. They and ε are means over polarisations. The film is free-standing and has that mean ε, and the sunlight is AM1.5G. The sphere is far smaller than the wavelength, and a value for a range is a mean over photon energy.", "r²SCAN misplaces the f levels of La, so the transitions from or to them are unreliable.", "The lowest plasmon is taken as the first energy at which ε₁ rises through zero with an ε₂ under 2, or under 5 if that zero is sharp. The strongest peak of energy loss can lie far higher. Over 8 eV ε₁ often grazes zero, so the plasmon can be many eV wide, and another zero could have counted. Its energy hasn't been tested against measurement."], "values": {"unscreened_plasma_energy_of_free_electrons_eV": 3.44, "least_unscreened_plasma_energy_over_polarisations_eV": 2.06, "polarisation_of_plasmon_and_onset": "along b", "lowest_plasmon_eV": 13.55, "interband_onset_eV": null, "reflectance_percent": {"450 nm": 57, "550 nm": 57, "633 nm": 58, "650 nm": 58}, "permittivity_at_633_nm": {"ε1": -0.16, "ε2": 26}, "interband_ε2": {"0.5 eV": 44, "0.75 eV": 36, "1 eV": 35, "1.25 eV": 33, "1.5 eV": 32, "2 eV": 25, "3 eV": 18, "5 eV": 8.2}, "plasmonic_quality_−ε1/ε2_at_633_nm": 0.01, "colour_CIELAB": {"L*": 80, "a*": 1, "b*": 0, "C*": 1}, "sunlight_absorbed_by_an_opaque_piece_percent": 41, "daylight_through_a_10_nm_film_percent": 19, "width_of_hyperbolic_range_eV": 0.0, "absorption_of_a_small_sphere_in_water_um2_per_um3": {"400 to 700 nm": 12, "700 to 1350 nm": 4.1}, "mean_interband_ε2_from_800_to_2500_nm": 35}, "structure": {"cell": {"a": 4.329, "b": 4.448, "c": 15.089}, "sites": [["La", "1a", 0, 0, 0], ["La", "2s", 0.5, 0, 0.2526], ["Cu", "1d", 0.5, 0, 0.5], ["Ga", "2q", 0, 0, 0.4144], ["Ga", "2r", 0, 0.5, 0.1601], ["Ga", "2r", 0, 0.5, 0.3222], ["Ga", "2t", 0.5, 0.5, 0.082], ["Ga", "2t", 0.5, 0.5, 0.4158]], "relaxed_in": "r²SCAN", "starting_structure": "a calculated one, made by putting other elements into a structure from the Materials Project or the Crystallography Open Database and relaxing it with the learned potential PET-OMat"}, "ground_state": {"method": "r²SCAN", "program": "dft", "energy_above_hull_meV_per_atom": 3, "magnetic_order": "none"}, "notes_on_the_results": {"notes": ["The free electrons' plasma energy is 3.44 eV (3.9 along a, 4.0 along b and 2.1 along c). The plasmon is given for light polarised along b, where the crystal conducts best. That polarisation's ε₁ first rises through zero at 0.95 eV, but with an ε₂ of 31 that is too damped to count as a plasmon. The lowest zero that is sharp, or has little loss, is the plasmon at 13.55 eV.", "For light polarised along b, the ε₂ of the transitions between bands is already over 1 at 0.3 eV, the lowest energy that is looked at, so no onset is given. A clear window, in which it stays under 1 just above the plasmon, is looked for only where the plasmon lies under 5 eV.", "At 633 nm, by axis, ε is −3.5 + 28i along a, −0.36 + 25i along b and 3.4 + 25i along c. Depending on the polarisation, it reflects 61% along a, 58% along b and 55% along c, a contrast of 6 points.", "The absorption of a small sphere of it in water has no strong, clear peak between 0.5 and 5 eV, but rises to 65 μm² per μm³ by 5 eV. The sphere's plasmon needs ε₁ near −3.5 and a small ε₂.", "From 1.62 eV to 2.82 eV, ε₁ is negative for one polarisation and positive for another, and that is the widest of several such stretches. But to count as hyperbolic it has to be larger in size than ε₂ in both, and no such range is 0.05 eV wide. Within that stretch it comes nearest at 2.28 eV, where ε is −4.2 + 22i along a, −2.6 + 23i along b and 4.3 + 22i along c."]}, "run_times": {"this_property": ["r²SCAN single point with independent-particle optics (14 atoms, 196 k-points, 98-point k-mesh for the optics, 211 bands, k·p interpolation between the k-points): 3.7 min on 4 vCPUs (AMD EPYC)."]}}